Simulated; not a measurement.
{"formula": "NaAlI4", "space_group": "Pnma", "property": "band gap under pressure", "method": {"name": "r²SCAN+rVV10, from cells of slightly less and more volume with the shape and atoms relaxed, at 0 K", "program": "dft", "known_error": "In our tests of r²SCAN on nine mostly stiff crystals without moments, the gap's dE/d ln V was on average 1.0 eV from the measured one and its dE/dP 7 meV per GPa, though a soft crystal's error per GPa can be many times that."}, "notes": ["The slopes leave out spin–orbit coupling, which can change them.", "The remaining notes are on the crystal's structure and ground state.", "The gap of a halide in r²SCAN+rVV10 is typically 25 to 35% too narrow, by our tests.", "With spin–orbit coupling a gap in r²SCAN+rVV10 is usually too narrow, so it needn't be nearer the real one than the gap without."], "caution": "Some of these results are doubtful; see the notes after them.", "structure": {"cell": {"a": 14.714, "b": 8.063, "c": 8.014}, "sites": [["Na", "4c", 0.1523, 0.25, 0.0532], ["Al", "4c", 0.3986, 0.25, 0.3026], ["I", "4c", 0.0367, 0.25, 0.3855], ["I", "4c", 0.4483, 0.25, 0.6075], ["I", "8d", 0.2023, 0.4987, 0.7399]], "relaxed_in": "r²SCAN+rVV10", "starting_structure": "a measured one from the Crystallography Open Database"}, "values": {"gap_slope_with_pressure_meV_per_GPa": -145, "gap_slope_with_log_volume_eV": 1.54, "least_direct_gap_slope_with_log_volume_eV": 0.29, "hydrostatic_bulk_modulus_GPa": 10.6}, "ground_state": {"method": "r²SCAN+rVV10", "program": "dft", "energy_above_hull_meV_per_atom": 0, "band_gap_eV": 3.95, "band_gap_with_spin_orbit_eV": 3.79, "magnetic_order": "none"}, "notes_on_the_results": {"notes": ["With 2% less and more volume (steps of 0.02 in ln V), and the shape and atoms relaxed, the pressure changes by +0.23 and −0.20 GPa, which is a bulk modulus of 10.6 GPa. Each 1% of volume changes a by 0.27%, b by 0.31% and c by 0.41%.", "The r²SCAN+rVV10 gap changes by −31 meV when squeezed and by +30 meV when stretched, so dE/d ln V is 1.54 eV and dE/dP is −144.9 meV per GPa.", "The least direct gap changes by −7 meV when squeezed and by +5 meV when stretched, so its dE/d ln V is 0.29 eV and its dE/dP is −27.5 meV per GPa.", "A slope of under 1 eV in the volume is within the method's error, so even its sign is unsure.", "The remaining notes are on the crystal's structure and ground state.", "The ground state's band edges weren't searched for again with spin–orbit coupling, so its gap with that may be too wide."]}, "run_times": {"this_property": ["r²SCAN+rVV10 relaxation in a fixed cell, 6 runs (24 atoms, 48 k-points): from 14 s (1 step) to 97 s (4 steps) on 16 vCPUs, summing to 6.2 min.", "r²SCAN+rVV10 single point with band energies, 3 runs (24 atoms, 18 k-points): from 34 s (bands at 35 k-points) to 57 s (bands at 34 k-points) on 16 vCPUs (Intel Xeon), summing to 2.3 min.", "Together these used 2.3 vCPU-hours."]}}